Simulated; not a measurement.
{"formula": "Sr2DyRuO6", "space_group": "P2_1/c", "property": "electric field gradients and quadrupole couplings", "method": {"name": "r²SCAN", "program": "our DFT code", "known_error": "In our tests on 74 crystals, none a known magnet or with a U, 83 quadrupole couplings lay typically 10% from the measured ones, but small ones can be far off, and in four salts with nearly degenerate d orbitals Fe's Mössbauer splittings were mostly 1.6 to 3 times too large."}, "notes": ["The gradients are for atoms at rest. Vzz is the tensor's principal value of largest size. A coupling is the size of eQVzz/h, for the isotope's tabulated quadrupole moment Q (Stone, IAEA, INDC(NDS)-0833, 2021). A site's number counts its element's sites in the structure's order.", "The gradients are those of the magnetic state, whose order, uneven filling of the orbitals or slight distortion can give a site a gradient or an asymmetry that the structure's symmetry forbids. Where it makes a site's atoms differ, the largest is given. An NQR line leaves out the hyperfine field of that order, which would split it.", "Any hyperfine field from the 4f moments of Dy is left out.", "The remaining notes are on the crystal's structure and ground state.", "Dy is calculated as trivalent, with its 4f electrons held in the core, so their moment and levels are left out. Its PAW file is pslibrary's, regenerated with an added f projector that was set by agreement with VASP.", "r²SCAN can choose the wrong magnetic order, or give one to a crystal that really has none."], "caution": "Some of these results are doubtful; see the notes after them.", "structure": {"cell": {"a": 5.767, "b": 5.808, "c": 9.972, "beta": 124.99}, "sites": [["Sr", "4e", 0.2583, 0.0336, 0.7508], ["Dy", "2a", 0, 0, 0], ["Ru", "2d", 0.5, 0, 0.5], ["O", "4e", 0.1945, 0.0174, 0.2667], ["O", "4e", 0.2693, 0.6998, 0.0375], ["O", "4e", 0.3423, 0.2301, 0.0392]], "relaxed_in": "r²SCAN", "starting_structure": "a calculated one from the Materials Project"}, "values": {"sites": {"Sr": {"Vzz_1e21_V_per_m2": -4.34, "asymmetry": 0.47, "isotope": "87Sr", "quadrupole_coupling_size_MHz": 32.0, "highest_NQR_line_MHz": 5.24}, "Dy": {"Vzz_1e21_V_per_m2": null}, "Ru": {"Vzz_1e21_V_per_m2": 0.51, "asymmetry": 0.89, "isotope": "101Ru", "quadrupole_coupling_size_MHz": 5.72, "highest_NQR_line_MHz": 1.54}, "O1": {"Vzz_1e21_V_per_m2": 5.55, "asymmetry": 0.2, "Vzz_axis": "towards a neighbouring Ru", "isotope": "17O", "quadrupole_coupling_size_MHz": 3.43, "highest_NQR_line_MHz": 1.02}, "O2": {"Vzz_1e21_V_per_m2": 5.43, "asymmetry": 0.28, "Vzz_axis": "towards a neighbouring Ru", "isotope": "17O", "quadrupole_coupling_size_MHz": 3.36, "highest_NQR_line_MHz": 0.993}, "O3": {"Vzz_1e21_V_per_m2": 5.59, "asymmetry": 0.31, "Vzz_axis": "towards a neighbouring Ru", "isotope": "17O", "quadrupole_coupling_size_MHz": 3.46, "highest_NQR_line_MHz": 1.02}}}, "ground_state": {"method": "r²SCAN", "program": "our DFT code", "energy_above_hull_meV_per_atom": 0, "magnetic_order_without_4f_moments": "antiferromagnetic"}, "notes_on_the_results": {"notes": ["In 10²¹ V/m², Vzz comes out as +1.95 (asymmetry 0.52) at Dy. That isn't given as a value, since the 4f electrons are frozen as a round shell, which leaves out their own gradient.", "By Löwdin's projections, O1's p orbital along the axis of Vzz holds 1.55 electrons, and the two across it 1.70 each on average; O2's p orbital along the axis of Vzz holds 1.55 electrons, and the two across it 1.70 each on average; O3's p orbital along the axis of Vzz holds 1.55 electrons, and the two across it 1.70 each on average. These counts move charge from anions to cations, so they compare only between sites with like neighbours, and to about 0.03 electron. In our tests an imbalance of under 0.2 electron followed the gradient poorly.", "Where the asymmetry is near 1, Vzz's sign and axis say little.", "The remaining notes are on the crystal's structure and ground state.", "Without a U, the gap in r²SCAN of a compound with moments on an open d shell can be several times too narrow.", "The ground state leaves out spin–orbit coupling, which is strong on Ru, and can change or remove the moments, and with them the order and any gap."]}, "run_times": {"this_property": ["Our DFT code, r²SCAN single point with electric field gradients (20 atoms, 150 k-points, spin-polarised): 44 s on 16 vCPUs (AMD EPYC).", "Our DFT code, r²SCAN single point (20 atoms, 150 k-points, spin-polarised): 50 s on 16 vCPUs (AMD EPYC).", "Together these used 25 vCPU-minutes."]}}